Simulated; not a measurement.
{"material": "amorphous Ga₀.₆Ti₀.₄O₁.₇ on monolayer WSe₂", "family": "amorphous insulators on monolayer channels", "design": {"channel": "WSe2", "host": "Ga", "guest": "Ti", "share": 0.4, "nitrogen": 0}, "what": "one periodic stack of amorphous Ga₀.₆Ti₀.₄O₁.₇ and monolayer WSe₂, with two interfaces", "formula": "Ga30Ti20W12H8O89Se24", "method": "A stack is periodic, with one perfect trigonal prismatic sheet of 12 formula units between the two faces of a film of the insulator. The film was melted and quenched alone by the learned potential PET-MAD, with every mass set to 25 u, and four hydrogens on each face, which extra anions balance (two H₂O in an oxide). Restraints kept it within 21 Å, the anions apart, and each hydrogen on an anion near its face. That potential, with D3's dispersion, laid the sheet on the film and set the stack's height. Then r²SCAN+rVV10 relaxed its atoms for up to about eight steps at Γ, and r²SCAN at one other k-point lined up the sheet and the film's middle by the potentials at their atoms. The insulator's edges are medians over 6 cells of the glass alone, which PET-MAD quenched and r²SCAN relaxed. They are from PBE0 with 1/ε∞ of exact exchange, in one snapshot of PET-MAD's zero-point and 300 K vibrations. The sheet is cut from the 2H crystal, as r²SCAN+rVV10 relaxes that. Its edges are the free sheet's in HSE06, each moved as spin–orbit coupling moves r²SCAN's. The code is our DFT code, but for the crystal, the spin–orbit shifts and the glass's ε∞, which are VASP's.", "check_against_measurements": {"summary": "This method failed its check, against 20 barriers for holes by photoemission on MoS₂ and WS₂ of one or more layers. A change of insulator was 1.31 eV off (root mean square), where 0.5 was allowed and predicting no change gives 1.28. The values were 1.0 eV off, and the worst, one each of TiO₂ and ZnO, 2.5 eV. Three changes of channel on silica were 0.95 eV off, against 0.57. Six conduction edges by internal photoemission were from 0.4 eV too low to 1.4 eV too high. These figures are from before hydrogen was tethered to the anions in the melt. The channel's gap, which the barrier for electrons subtracts, is unchecked, as are the density, the permittivity and the bonds.", "properties": {}}, "caveats": ["The barriers rest on the dipoles of the film's faces, which the potential and the assumed amount of hydrogen set, and the standard errors leave that out. The potential feels no long-range field, and nothing keeps a film unpolarised. So a stack's barriers are for the film's middle, between faces whose own can differ by 2 eV. An insulator that is grown on a sheet may meet it quite differently, and its screening of the sheet's gap isn't included.", "A stack has a gap if r²SCAN gives it over 0.3 eV at its one k-point. The others are averaged in, and the mean is unsound if they are the majority.", "By our own rule, a cell is partly crystallised if its cations' strongest Bragg peak is over half a perfect crystal's. Glassy ones have 0.15 to 0.4 of it, and some lie between.", "The hybrid's gaps of these glasses can miss those of real films by about 2 eV either way. Silica's is 9.9 eV against a measured 8.9 (Afanas'ev and Stesmans, 2000).", "The quick quench leaves defects in some films, such as molecules of water, or silicon with under four anions."], "this_stack": {"electron_barrier_ev": 0.151, "hole_barrier_ev": 3.65, "r2scan_gap_at_one_k_point_ev": 1.075}, "mean_of_all_stacks": {"electron_barrier_ev": 0.249, "hole_barrier_ev": 3.554, "percent_with_a_gap": 100.0}, "partly_crystallised": false, "strongest_bragg_peak_of_the_cations": 0.269, "closest_pair_across_without_hydrogen": {"atoms": "Se–O", "angstrom": 3.07}, "hydrogens_on_no_anion": 0, "oxygens_with_two_or_more_hydrogens": 0, "quench_ps": 15.0, "structure_from_learned_potential": {"lattice_angstrom": [[11.424, 0.0, 0.0], [-5.712, 9.894, 0.0], [0.0, 0.0, 26.794]], "sites_fractional": [["W", 0.1584, 0.6751, 0.067], ["Se", 0.8266, 0.3429, 0.0046], ["Se", 0.8251, 0.3419, 0.1292], ["W", 0.3254, 0.0095, 0.0674], ["Se", 0.9924, 0.6757, 0.0049], ["Se", 0.992, 0.6753, 0.1292], ["W", 0.1594, 0.1769, 0.0679], ["Se", 0.8259, 0.8421, 0.005], ["Se", 0.8254, 0.8418, 0.1285], ["W", 0.3256, 0.5089, 0.0673], ["Se", 0.9932, 0.176, 0.0053], ["Se", 0.9911, 0.1755, 0.1294], ["W", 0.4915, 0.8421, 0.0666], ["Se", 0.1592, 0.5089, 0.005], ["Se", 0.1591, 0.5093, 0.1294], ["W", 0.4924, 0.3426, 0.0674], ["Se", 0.1585, 0.0105, 0.0063], ["Se", 0.1584, 0.0087, 0.1296], ["W", 0.6588, 0.6749, 0.067], ["Se", 0.3256, 0.3421, 0.0053], ["Se", 0.3265, 0.3434, 0.1298], ["W", 0.8256, 0.0092, 0.0668], ["Se", 0.4922, 0.6751, 0.0049], ["Se", 0.493, 0.6767, 0.1289], ["W", 0.6591, 0.1768, 0.0665], ["Se", 0.3246, 0.8426, 0.0049], ["Se", 0.3254, 0.842, 0.1289], ["W", 0.8255, 0.5085, 0.0671], ["Se", 0.4913, 0.1757, 0.0049], ["Se", 0.4929, 0.1759, 0.1292], ["W", 0.9924, 0.8419, 0.0671], ["Se", 0.659, 0.5085, 0.005], ["Se", 0.6591, 0.5092, 0.1297], ["W", 0.9924, 0.3428, 0.0672], ["Se", 0.659, 0.0091, 0.0046], ["Se", 0.6575, 0.0096, 0.1278], ["Ti", 0.3105, 0.2639, 0.4493], ["O", 0.3031, 0.0415, 0.6691], ["Ti", 0.6687, 0.7327, 0.6909], ["O", 0.8912, 0.3722, 0.5616], ["O", 0.8628, 0.2948, 0.366], ["Ga", 0.4379, 0.7817, 0.3333], ["O", 0.5322, 0.7771, 0.6991], ["O", 0.0211, 0.9017, 0.8057], ["Ga", 0.4526, 0.1473, 0.7866], ["Ga", 0.1521, 0.5699, 0.3527], ["Ti", 0.8158, 0.0321, 0.4393], ["Ga", 0.6555, 0.658, 0.3363], ["Ga", 0.1115, 0.4607, 0.7093], ["O", 0.1955, 0.6886, 0.6318], ["O", 0.6982, 0.379, 0.4746], ["O", 0.2164, 0.1, 0.4131], ["O", 0.9978, 0.6372, 0.5494], ["O", 0.0476, 0.1052, 0.7471], ["Ga", 0.2791, 0.7437, 0.7718], ["O", 0.1796, 0.5638, 0.5423], ["Ga", 0.8379, 0.4787, 0.5222], ["O", 0.011, 0.9824, 0.666], ["O", 0.1972, 0.8083, 0.8119], ["O", 0.6555, 0.2264, 0.4038], ["O", 0.893, 0.154, 0.6619], ["Ga", 0.0529, 0.0019, 0.3759], ["O", 0.2004, 0.1064, 0.5759], ["O", 0.4975, 0.1557, 0.5938], ["O", 0.5764, 0.6086, 0.4037], ["O", 0.7343, 0.0366, 0.7426], ["O", 0.268, 0.3679, 0.7959], ["O", 0.3682, 0.5681, 0.61], ["O", 0.7464, 0.8668, 0.6427], ["O", 0.43, 0.3729, 0.5908], ["O", 0.3347, 0.822, 0.7038], ["Ti", 0.0593, 0.5377, 0.5936], ["O", 0.3318, 0.2781, 0.3126], ["O", 0.3847, 0.6059, 0.4864], ["O", 0.6879, 0.0173, 0.3924], ["O", 0.6136, 0.3469, 0.6724], ["Ga", 0.4043, 0.856, 0.4558], ["Ti", 0.777, 0.8074, 0.5036], ["Ga", 0.5665, 0.5074, 0.55], ["O", 0.7098, 0.4839, 0.5682], ["O", 0.7644, 0.6524, 0.4808], ["O", 0.7101, 0.0561, 0.5715], ["Ga", 0.9264, 0.6813, 0.3684], ["O", 0.7936, 0.6755, 0.6481], ["O", 0.8059, 0.8173, 0.7364], ["O", 0.4016, 0.1956, 0.4949], ["O", 0.051, 0.8004, 0.7115], ["O", 0.5596, 0.5819, 0.7596], ["O", 0.7369, 0.9234, 0.2206], ["Ti", 0.6733, 0.1266, 0.3495], ["Ti", 0.3752, 0.4327, 0.6505], ["O", 0.3953, 0.0043, 0.4329], ["Ti", 0.5427, 0.1886, 0.4598], ["O", 0.1744, 0.9612, 0.8986], ["O", 0.5579, 0.2069, 0.3166], ["O", 0.6858, 0.8662, 0.4683], ["Ga", 0.3824, 0.2015, 0.562], ["O", 0.4979, 0.3239, 0.4084], ["O", 0.1845, 0.2303, 0.4924], ["Ga", 0.9503, 0.6093, 0.7135], ["O", 0.992, 0.1735, 0.5624], ["Ga", 0.2068, 0.9369, 0.4409], ["O", 0.1258, 0.9347, 0.5028], ["O", 0.576, 0.106, 0.5089], ["O", 0.1978, 0.2603, 0.6525], ["O", 0.8417, 0.7608, 0.339], ["O", 0.1162, 0.3789, 0.3251], ["Ti", 0.8309, 0.4014, 0.411], ["O", 0.6019, 0.7776, 0.3137], ["Ga", 0.7315, 0.0202, 0.6367], ["O", 0.4164, 0.0504, 0.8446], ["O", 0.2607, 0.7253, 0.3202], ["Ti", 0.9126, 0.8398, 0.6228], ["Ti", 0.3945, 0.5886, 0.4179], ["Ti", 0.5542, 0.9564, 0.7312], ["O", 0.0582, 0.8472, 0.3969], ["Ti", 0.5132, 0.9995, 0.5681], ["O", 0.0808, 0.4199, 0.6396], ["Ga", 0.6894, 0.9419, 0.2827], ["Ga", 0.8528, 0.2028, 0.5395], ["Ga", 0.1848, 0.0897, 0.6433], ["O", 0.7738, 0.5392, 0.7361], ["O", 0.5543, 0.5448, 0.6692], ["O", 0.3028, 0.3898, 0.4071], ["O", 0.8998, 0.8856, 0.56], ["Ga", 0.7474, 0.4894, 0.6353], ["O", 0.8464, 0.1784, 0.4727], ["Ga", 0.0452, 0.2493, 0.6234], ["O", 0.92, 0.5289, 0.65], ["O", 0.4931, 0.4469, 0.4879], ["Ga", 0.2331, 0.2258, 0.7537], ["O", 0.3195, 0.917, 0.5641], ["O", 0.9502, 0.4857, 0.4652], ["Ti", 0.9845, 0.9116, 0.7415], ["O", 0.4728, 0.8504, 0.5171], ["O", 0.5865, 0.4936, 0.3081], ["Ga", 0.2004, 0.8442, 0.667], ["O", 0.81, 0.1199, 0.3015], ["O", 0.5237, 0.1131, 0.7326], ["Ga", 0.5087, 0.1545, 0.6648], ["O", 0.0151, 0.3243, 0.7511], ["O", 0.9291, 0.9746, 0.4743], ["O", 0.5797, 0.033, 0.6541], ["O", 0.2126, 0.7726, 0.4738], ["O", 0.5579, 0.3367, 0.7917], ["Ti", 0.1468, 0.8258, 0.5465], ["Ti", 0.1891, 0.9484, 0.8309], ["Ga", 0.913, 0.1532, 0.7314], ["O", 0.0839, 0.8439, 0.6114], ["O", 0.4659, 0.8164, 0.6041], ["Ga", 0.5125, 0.3342, 0.3388], ["O", 0.3738, 0.5801, 0.344], ["Ti", 0.591, 0.4512, 0.7303], ["Ga", 0.063, 0.0699, 0.5247], ["O", 0.2002, 0.549, 0.4179], ["O", 0.7674, 0.5186, 0.3933], ["O", 0.3861, 0.328, 0.7138], ["O", 0.4443, 0.7745, 0.4054], ["O", 0.0979, 0.6009, 0.7352], ["Ga", 0.2837, 0.3985, 0.3374], ["O", 0.2745, 0.1062, 0.7844], ["Ti", 0.6282, 0.504, 0.4407], ["Ga", 0.386, 0.5457, 0.7668], ["Ga", 0.1362, 0.5819, 0.476], ["O", 0.9866, 0.5587, 0.3651], ["O", 0.3009, 0.6138, 0.7994], ["O", 0.9581, 0.0935, 0.3858], ["O", 0.303, 0.5251, 0.7006], ["O", 0.1029, 0.0553, 0.3108], ["Ti", 0.3711, 0.709, 0.6547], ["O", 0.4693, 0.8902, 0.7868], ["Ti", 0.4345, 0.6842, 0.5468], ["Ga", 0.962, 0.2208, 0.3408], ["O", 0.6008, 0.6855, 0.5499], ["O", 0.5473, 0.9684, 0.3082], ["H", 0.8061, 0.0111, 0.2095], ["H", 0.5032, 0.1493, 0.2898], ["H", 0.2519, 0.1839, 0.3104], ["H", 0.0633, 0.9811, 0.2877], ["H", 0.6416, 0.3685, 0.8096], ["H", 0.1867, 0.3725, 0.8029], ["H", 0.2566, 0.9852, 0.9163], ["H", 0.4421, 0.9817, 0.8378]]}, "structure_after_r2scan": {"lattice_angstrom": [[11.424, 0.0, 0.0], [-5.712, 9.894, 0.0], [0.0, 0.0, 26.794]], "sites_fractional": [["W", 0.1924, 0.7455, 0.0634], ["Se", 0.8596, 0.4131, 0.001], ["Se", 0.8588, 0.4122, 0.1258], ["W", 0.3595, 0.0799, 0.0634], ["Se", 0.0251, 0.7448, 0.0014], ["Se", 0.026, 0.7461, 0.1257], ["W", 0.1926, 0.2464, 0.0638], ["Se", 0.8601, 0.9126, 0.0006], ["Se", 0.8605, 0.912, 0.1252], ["W", 0.359, 0.5793, 0.0631], ["Se", 0.0264, 0.2461, 0.0011], ["Se", 0.025, 0.2453, 0.1259], ["W", 0.526, 0.9123, 0.063], ["Se", 0.192, 0.5791, 0.0009], ["Se", 0.1926, 0.5791, 0.1257], ["W", 0.5259, 0.4127, 0.0635], ["Se", 0.1932, 0.0812, 0.0014], ["Se", 0.1929, 0.0793, 0.1259], ["W", 0.6928, 0.7461, 0.0632], ["Se", 0.359, 0.4123, 0.0011], ["Se", 0.3595, 0.4134, 0.1258], ["W", 0.8596, 0.0789, 0.0631], ["Se", 0.526, 0.7457, 0.0007], ["Se", 0.5253, 0.7454, 0.1252], ["W", 0.6926, 0.2466, 0.063], ["Se", 0.3589, 0.9128, 0.0011], ["Se", 0.3598, 0.9127, 0.1255], ["W", 0.8588, 0.5789, 0.0636], ["Se", 0.5256, 0.2463, 0.0009], ["Se", 0.5263, 0.2462, 0.1257], ["W", 0.0268, 0.913, 0.0631], ["Se", 0.6925, 0.579, 0.0011], ["Se", 0.6923, 0.5797, 0.1258], ["W", 0.0257, 0.4125, 0.0634], ["Se", 0.6931, 0.0796, 0.0008], ["Se", 0.6925, 0.08, 0.1249], ["Ti", 0.2999, 0.2435, 0.4499], ["O", 0.2974, 0.0244, 0.6695], ["Ti", 0.662, 0.7146, 0.6923], ["O", 0.8874, 0.3563, 0.5624], ["O", 0.8581, 0.2751, 0.3688], ["Ga", 0.4294, 0.7627, 0.3339], ["O", 0.5267, 0.7623, 0.7005], ["O", 0.0129, 0.8838, 0.8061], ["Ga", 0.4426, 0.1304, 0.7887], ["Ga", 0.1412, 0.5472, 0.3532], ["Ti", 0.8059, 0.0139, 0.4408], ["Ga", 0.6482, 0.6453, 0.3383], ["Ga", 0.1072, 0.4467, 0.7095], ["O", 0.1895, 0.6729, 0.6326], ["O", 0.6917, 0.3609, 0.4758], ["O", 0.2043, 0.0807, 0.4137], ["O", 0.9921, 0.6199, 0.5503], ["O", 0.0411, 0.0894, 0.748], ["Ga", 0.2739, 0.7292, 0.7728], ["O", 0.1811, 0.5566, 0.543], ["Ga", 0.8314, 0.4603, 0.5233], ["O", 0.0064, 0.9682, 0.6666], ["O", 0.1881, 0.7897, 0.8127], ["O", 0.6494, 0.2128, 0.4037], ["O", 0.8836, 0.1363, 0.6638], ["Ga", 0.0392, 0.9787, 0.3762], ["O", 0.195, 0.0887, 0.5765], ["O", 0.4918, 0.1364, 0.5947], ["O", 0.5696, 0.5923, 0.4054], ["O", 0.7306, 0.0229, 0.7479], ["O", 0.2681, 0.3543, 0.797], ["O", 0.3627, 0.5539, 0.6112], ["O", 0.7397, 0.8492, 0.6433], ["O", 0.4229, 0.3552, 0.5919], ["O", 0.3276, 0.8049, 0.7043], ["Ti", 0.0551, 0.5238, 0.595], ["O", 0.3292, 0.262, 0.3139], ["O", 0.3784, 0.5863, 0.487], ["O", 0.6752, 0.0004, 0.3955], ["O", 0.6072, 0.3292, 0.6731], ["Ga", 0.3975, 0.8412, 0.4547], ["Ti", 0.7661, 0.7888, 0.5054], ["Ga", 0.5598, 0.4911, 0.5517], ["O", 0.7043, 0.4679, 0.5691], ["O", 0.7582, 0.6368, 0.4814], ["O", 0.7007, 0.0409, 0.5731], ["Ga", 0.9172, 0.6622, 0.3698], ["O", 0.788, 0.6582, 0.6496], ["O", 0.7993, 0.8022, 0.737], ["O", 0.3932, 0.1777, 0.4955], ["O", 0.0443, 0.785, 0.7122], ["O", 0.5548, 0.5668, 0.7593], ["O", 0.6962, 0.9049, 0.2169], ["Ti", 0.6655, 0.108, 0.3503], ["Ti", 0.368, 0.4155, 0.6515], ["O", 0.3884, 0.9894, 0.4318], ["Ti", 0.5348, 0.1739, 0.4587], ["O", 0.1531, 0.9305, 0.8992], ["O", 0.5612, 0.1988, 0.3158], ["O", 0.6761, 0.8471, 0.469], ["Ga", 0.3773, 0.1843, 0.5629], ["O", 0.4897, 0.3038, 0.4101], ["O", 0.1752, 0.2136, 0.4933], ["Ga", 0.9441, 0.5939, 0.714], ["O", 0.983, 0.1532, 0.5643], ["Ga", 0.1988, 0.9189, 0.4409], ["O", 0.1182, 0.9184, 0.5028], ["O", 0.5659, 0.0862, 0.5078], ["O", 0.1913, 0.2444, 0.6529], ["O", 0.8347, 0.7473, 0.3428], ["O", 0.1091, 0.3597, 0.3274], ["Ti", 0.8255, 0.3841, 0.4118], ["O", 0.5958, 0.7637, 0.3145], ["Ga", 0.7226, 0.0015, 0.6378], ["O", 0.4027, 0.0316, 0.8459], ["O", 0.2512, 0.7033, 0.3215], ["Ti", 0.9053, 0.8235, 0.6243], ["Ti", 0.3863, 0.5698, 0.4184], ["Ti", 0.5524, 0.9448, 0.7338], ["O", 0.0521, 0.8279, 0.3968], ["Ti", 0.5046, 0.9818, 0.5652], ["O", 0.075, 0.4035, 0.6397], ["Ga", 0.6756, 0.9258, 0.2813], ["Ga", 0.8462, 0.1853, 0.5409], ["Ga", 0.18, 0.0744, 0.644], ["O", 0.7669, 0.523, 0.7359], ["O", 0.5481, 0.5273, 0.6694], ["O", 0.2971, 0.3721, 0.4079], ["O", 0.894, 0.866, 0.5609], ["Ga", 0.7411, 0.4724, 0.6363], ["O", 0.8372, 0.1615, 0.4741], ["Ga", 0.036, 0.2303, 0.6253], ["O", 0.9148, 0.5131, 0.6503], ["O", 0.4884, 0.4305, 0.4896], ["Ga", 0.2261, 0.2102, 0.7549], ["O", 0.3113, 0.9001, 0.5639], ["O", 0.9442, 0.4705, 0.4664], ["Ti", 0.979, 0.8966, 0.7426], ["O", 0.4624, 0.8311, 0.5162], ["O", 0.5803, 0.4802, 0.3113], ["Ga", 0.1939, 0.8281, 0.6679], ["O", 0.7996, 0.0998, 0.3035], ["O", 0.5141, 0.0965, 0.7348], ["Ga", 0.5037, 0.1359, 0.6661], ["O", 0.0151, 0.3095, 0.7511], ["O", 0.9187, 0.9576, 0.4767], ["O", 0.5768, 0.0159, 0.6599], ["O", 0.2059, 0.7577, 0.4728], ["O", 0.5458, 0.3203, 0.7927], ["Ti", 0.1378, 0.8103, 0.5474], ["Ti", 0.1802, 0.9292, 0.8328], ["Ga", 0.9067, 0.138, 0.7333], ["O", 0.077, 0.827, 0.6126], ["O", 0.4608, 0.803, 0.6043], ["Ga", 0.5093, 0.319, 0.3403], ["O", 0.3687, 0.5617, 0.345], ["Ti", 0.5845, 0.4333, 0.7312], ["Ga", 0.0561, 0.0529, 0.5255], ["O", 0.1915, 0.5299, 0.4188], ["O", 0.7593, 0.5005, 0.3945], ["O", 0.3788, 0.3123, 0.714], ["O", 0.4362, 0.7554, 0.4058], ["O", 0.091, 0.5847, 0.7357], ["Ga", 0.2778, 0.3801, 0.3379], ["O", 0.2647, 0.0886, 0.7849], ["Ti", 0.6215, 0.4879, 0.4422], ["Ga", 0.3818, 0.5311, 0.767], ["Ga", 0.1303, 0.5673, 0.4766], ["O", 0.977, 0.5389, 0.3658], ["O", 0.295, 0.5977, 0.7994], ["O", 0.9446, 0.0703, 0.3873], ["O", 0.2981, 0.51, 0.701], ["O", 0.0931, 0.0466, 0.3128], ["Ti", 0.3692, 0.6967, 0.6559], ["O", 0.4605, 0.8733, 0.7882], ["Ti", 0.4209, 0.6647, 0.5473], ["Ga", 0.9541, 0.1997, 0.3417], ["O", 0.5919, 0.6681, 0.5507], ["O", 0.5361, 0.9512, 0.311], ["H", 0.7399, 0.9907, 0.1996], ["H", 0.5127, 0.1493, 0.2865], ["H", 0.2493, 0.1683, 0.3118], ["H", 0.0529, 0.9822, 0.2861], ["H", 0.6142, 0.3595, 0.8182], ["H", 0.19, 0.3604, 0.8078], ["H", 0.1802, 0.8828, 0.922], ["H", 0.4304, 0.9641, 0.841]]}, "definitions": "The barrier for holes is the channel's valence edge less the insulator's, and that for electrons is the insulator's conduction edge less the channel's. By our own rule, the glass's valence edge passes over one filled level for every 20 anions, which in oxides usually puts it 0.2 to 0.7 eV under the highest, and with nitrogen can put it further. Its conduction edge passes over up to as many empty levels that are spread over fewer than ten atoms.", "run_times": ["r²SCAN and HSE06 on the channel in our DFT code, 2 runs (3 to 12 atoms): 24 to 45 s each on 16 vCPUs (AMD EPYC, Intel Xeon).", "melt, quench and vibrations of the glass with PET-MAD, 6 runs (116 atoms): 2,229 to 3,043 s each on 4 vCPUs (AMD EPYC).", "r²SCAN relaxation of the glass in our DFT code, 6 runs (116 atoms): 221 to 448 s each on 16 vCPUs (AMD EPYC).", "levels of the glass in our DFT code, once with HSE06 and twice with dielectric-dependent PBE0, 6 runs (116 atoms): 527 to 951 s each on 16 vCPUs (AMD EPYC, Intel Xeon).", "melt and quench of the film with PET-MAD, 16 runs (147 atoms): 1,095 to 5,265 s each on 4 vCPUs (AMD EPYC, Intel Xeon).", "relaxation of the sheet on the film with PET-MAD and D3, 16 runs (183 atoms): 230 to 842 s each on 4 vCPUs (AMD EPYC, Intel Xeon).", "r²SCAN+rVV10 relaxation of the stack in our DFT code, 16 runs (183 atoms): 98 to 645 s each on 16 vCPUs (AMD EPYC, Intel Xeon)."]}